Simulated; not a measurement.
{"formula": "C13H21Cl2FN2Pd", "space_group": "P-1", "property": "band gap", "method": {"name": "HSE06, without phonons or spin–orbit coupling, but for the values that name the coupling", "program": "dft", "known_error": "In our tests on crystals of molecules or rare-gas atoms, HSE06's gap was 2 to 4.6 eV narrower than our G₀W₀'s and 3.8 narrower than one measured band gap, though 0.3 above one edge of absorption."}, "notes": ["If this gap lies between the filled and the empty d levels of Pd, excitations within that shell can absorb light far below it.", "Coordinates of k are in the reciprocal axes of the conventional cell."], "values": {"band_gap_eV": 4.56, "gap_type": "indirect", "valence_top_at": "Γ", "conduction_bottom_at": "zone-boundary point k = (0, 0.5, −0.5)", "least_direct_gap_eV": 4.6, "least_direct_gap_at": "Γ", "band_gap_with_spin_orbit_eV": 4.53}, "structure": {"cell": {"a": 8.334, "b": 9.377, "c": 11.414, "alpha": 105.78, "beta": 95.47, "gamma": 115.79}, "sites": [["N", "2i", 0.013, 0.3681, 0.2748], ["N", "2i", 0.4786, 0.0629, 0.2877], ["H", "2i", 0.0127, 0.4145, 0.7048], ["H", "2i", 0.0329, 0.8049, 0.9034], ["H", "2i", 0.0597, 0.1754, 0.5536], ["H", "2i", 0.087, 0.5362, 0.1707], ["H", "2i", 0.0843, 0.1745, 0.2241], ["H", "2i", 0.1238, 0.556, 0.4553], ["H", "2i", 0.1761, 0.387, 0.436], ["H", "2i", 0.1997, 0.0758, 0.5842], ["H", "2i", 0.2036, 0.3453, 0.1706], ["H", "2i", 0.1942, 0.4705, 0.9882], ["H", "2i", 0.2342, -0.0037, 0.1572], ["H", "2i", 0.289, 0.5459, 0.3704], ["H", "2i", 0.2649, 0.1298, 0.9672], ["H", "2i", 0.2877, 0.1095, 0.3794], ["H", "2i", 0.2916, 0.8513, 0.3282], ["H", "2i", 0.3671, 0.9018, 0.0987], ["H", "2i", 0.4551, 0.8215, 0.2471], ["H", "2i", 0.462, 0.2879, 0.3547], ["H", "2i", 0.4725, 0.052, 0.5912], ["H", "2i", 0.4743, 0.363, 0.9065], ["H", "2i", 0.4818, 0.7849, 0.5279], ["Pd", "2i", 0.2398, 0.7944, 0.6985], ["C", "2i", 0.0224, 0.5186, 0.783], ["C", "2i", 0.0709, 0.2642, 0.1857], ["C", "2i", 0.1596, 0.4706, 0.3917], ["C", "2i", 0.1656, 0.1769, 0.6192], ["C", "2i", 0.2127, 0.6156, 0.8672], ["C", "2i", 0.2828, 0.5761, 0.9622], ["C", "2i", 0.3325, 0.7493, 0.8347], ["C", "2i", 0.375, 0.0197, 0.1566], ["C", "2i", 0.4101, 0.1995, 0.0146], ["C", "2i", 0.4332, 0.1761, 0.3792], ["C", "2i", 0.4338, 0.91, 0.3194], ["C", "2i", 0.4706, 0.6692, 0.0209], ["C", "2i", 0.4796, 0.1585, 0.1088], ["Cl", "2i", 0.0775, 0.1482, 0.7527], ["Cl", "2i", 0.3668, 0.3772, 0.662], ["F", "2i", 0.1474, 0.8337, 0.5385]], "relaxed_in": "r²SCAN+rVV10", "starting_structure": "a measured one from the Crystallography Open Database"}, "ground_state": {"method": "r²SCAN+rVV10", "program": "dft", "energy_above_hull_meV_per_atom": 225, "band_gap_eV": 3.48, "magnetic_order": "none"}, "notes_on_the_results": {"notes": ["The gap with spin–orbit coupling is HSE06's, less the 0.03 eV that the coupling takes from the gap in r²SCAN on this structure."]}, "run_times": {"this_property": ["HSE06 single point with band energies (80 atoms, 8 k-points, bands at 5 k-points): 38 s on 32 vCPUs (Intel Xeon).", "r²SCAN single point, 2 runs (80 atoms): 9 s (18 k-points) and 18 s (60 k-points) on 16 vCPUs (AMD EPYC).", "r²SCAN single point with band energies, 3 runs (80 atoms, 18 k-points): from 10 s (bands at 15 k-points) to 46 s (bands at 23 k-points) on 16 vCPUs, summing to 86 s.", "r²SCAN+SOC single point with band energies (80 atoms, 18 k-points, with a search for the band edges over many further k-points): 33 s on 16 vCPUs (AMD EPYC).", "Together these used 59 vCPU-minutes.", "Of these, the runs added for a study of the band edges with spin–orbit coupling (methods run: r²SCAN, r²SCAN+SOC) used 39 vCPU-minutes.", "A calculation may also rest on runs that weren't added for it."]}}